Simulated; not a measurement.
{"formula": "LaPd2In5", "space_group": "Immm", "property": "orbital make-up of the electronic states", "method": {"name": "r²SCAN, with Löwdin's projections of the states", "program": "our DFT code", "known_error": "In our tests on 61 crystals, our DFT code and VASP agreed within 0.05 eV on a centre and 1 point on a share nine times in ten, but another choice of orbitals often changes a share by 10 to 60% of itself, and typically moves a centre by 0.1 eV, or by 0.3 for an early metal's d and 0.7 for a metal's p."}, "notes": ["Our DFT code projects the states on free atoms' orbitals, made orthogonal by Löwdin's method, and our own script averages over energy, so counts and shares are approximate.", "A shell's centre is the mean energy of the middle 80% of its filled states, over all its element's atoms, and its marks are the means around their 10% and 90% points. Its count includes its share of the bonds, so a formally empty shell has one too.", "Energies are from the Fermi level, and states are counted down to −12 eV, or −17 for La 5d, In 5s and In 5p. A shell may have gaps between its marks, so its centre is a mean and needn't be a level. Weight in a distant band can pull a mark far out, and the centre too.", "Densities of states are of both spins, and are converged to about 5%, except beside narrow peaks and in dips. Those at the Fermi level are averaged over about 0.1 eV, so beside a steep edge they take in its tail.", "The rest of the states lies in shells that aren't named, such as most elements' outer s, or in no orbital, as between the atoms. Most metals' empty p shells aren't projected on, so their neighbours' counts and shares take in part of that weight.", "The d shell of La is wide enough to take in part of the neighbours' states, so its weight in the filled states and at the Fermi level can be too high.", "The f shell of La is empty in the free atom, so its count is mixed in from other states, and its weight in the filled states and at the Fermi level depends much on the projection.", "These states are calculated without spin–orbit coupling, which would split In 5p."], "structure": {"cell": {"a": 4.348, "b": 8.016, "c": 10.564}, "sites": [["La", "2a", 0, 0, 0], ["Pd", "4j", 0.5, 0, 0.2485], ["In", "2d", 0.5, 0, 0.5], ["In", "8l", 0, 0.1929, 0.3488]], "relaxed_in": "r²SCAN", "starting_structure": "a calculated one from the Open Quantum Materials Database"}, "values": {"filled_shells": {"La 5d": {"electrons_per_atom": 1.9, "centre_eV": -2.17, "lower_mark_eV": -5.8, "upper_mark_eV": -0.4}, "La 4f": {"electrons_per_atom": 0.2, "centre_eV": -1.45, "lower_mark_eV": -4.1, "upper_mark_eV": -0.2}, "Pd 4d": {"electrons_per_atom": 9.3, "centre_eV": -3.51, "lower_mark_eV": -4.7, "upper_mark_eV": -2.2}, "In 5s": {"electrons_per_atom": 1.1, "centre_eV": -5.94, "lower_mark_eV": -9.0, "upper_mark_eV": -1.8}, "In 5p": {"electrons_per_atom": 2.0, "centre_eV": -3.37, "lower_mark_eV": -7.6, "upper_mark_eV": -0.7}}, "states_at_the_fermi_level_per_eV_per_atom": 0.36, "mean_states_per_eV_per_atom_in_ranges_from_the_fermi_level": {"−1.5 to 0 eV": 0.42, "−0.3 to 0 eV": 0.31, "0 to 0.3 eV": 0.39, "0 to 1.5 eV": 0.96}, "shares_at_the_fermi_level_percent": {"In 5p": 44, "La 5d": 20, "Pd 4d": 13, "In 5s": 12, "La 4f": 4, "the rest": 6}, "states_at_the_fermi_level_per_eV_per_atom_of_its_element": {"La 5d": 0.59, "La 4f": 0.13, "Pd 4d": 0.19, "In 5s": 0.07, "In 5p": 0.25}}, "ground_state": {"method": "r²SCAN", "program": "our DFT code", "energy_above_hull_meV_per_atom": 46, "magnetic_order": "none"}, "notes_on_the_results": {"notes": ["Within 1.5 eV of the Fermi level the density of states, per eV and atom and averaged over about 0.1 eV, is highest (5.04) at the upper end of that range. Within 1.5 eV of the Fermi level it is lowest (0.29) at −0.25 eV."]}, "run_times": {"this_property": ["Our DFT code, r²SCAN single point with density of states (8 atoms, 9×9×9 k-mesh, 17×17×17 k-mesh for the density of states): 52 s on 16 vCPUs (AMD EPYC)."]}}